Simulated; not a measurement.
{"subject": "InGaZnO₄ with Ge on 6.25% of the Zn sites (7.7×10²⁰ cm⁻³)", "series": ["Dopants on 6.25% of the Zn sites of InGaZnO₄ (7.7×10²⁰ cm⁻³)", "Ge on Zn in InGaZnO₄"], "host": {"name": "InGaZnO₄", "space_group": "R3m", "conventional_vectors_ang": {"a": [-1.655, 2.867, 0.0], "b": [3.311, 0.0, 0.0], "c": [0.0, 0.0, -25.765]}, "about": "Its lattice was relaxed beforehand in our DFT code, with r²SCAN. It's a crystal with its Ga and Zn in separate layers. Real IGZO has those mixed, and in transistors is mostly amorphous.", "conduction_edge_at": "Γ", "valence_edge_at": "0.33 of the way from Γ to Z"}, "cell": {"about": "One neutral dopant in a periodic cell with the undoped lattice, so the dopants form an ordered array, all of them substitutional, with no pairs, clusters or compensating defects. It doesn't show whether so much can be dissolved, or how much of it would be active in a real sample. In particular, one neutral dopant can't form a negative DX centre by taking another's electron.", "formula": "Zn15In16Ga16O64Ge", "nearest_dopants_apart_ang": 11.5, "vectors_ang": [[-6.621, 3.823, 8.588], [6.621, 3.823, 8.588], [0.0, 7.646, -8.588]]}, "structure": {"method": "r²SCAN in VASP 6.6.1 (our patched build), on a k-mesh of 3×3×3, through Γ, with our own optimiser. PBEsol first relaxed 6 starts with no symmetry in a cell of 63 atoms: the dopant on its site, with its neighbours moved out or in, with a bond broken in either of two ways, and shaken. r²SCAN then relaxed the lowest few there, each with the symmetry that it nearly had, and the best once more with no symmetry and a bond stretched. That search was repeated in a cell of 28 atoms, where free electrons cost more, and its best form, if new, was tried too. The lowest, and up to five others that might be lower at this concentration, were then relaxed in this cell. A form with less symmetry is taken only if it's lower by about 0.03 eV. In r²SCAN, a dopant whose valence differs from the replaced atom's began with a moment, and unless one is given lost it, or was lower without it. A hybrid's own relaxation, which wasn't run, might trap a carrier that this leaves free.", "known_error": "The search can miss a lower form for a dopant with two or more spare electrons. ", "site": "Zn site, beside 4 O", "point_group": "3m", "keeps_the_site's_symmetry": true, "dopant's_move_ang": 0.04, "bonds_ang": ["O 1.800", "O 1.800", "O 1.800", "O 1.804"], "the_replaced_atom's_bonds_ang": ["O 1.969", "O 1.993", "O 1.993", "O 1.993"], "atoms_near_the_dopant_ang": ["Ge 0.000 0.000 0.000", "O 1.500 -0.866 0.493", "O -1.500 -0.866 0.493", "O 0.000 1.732 0.493", "O 0.000 0.000 -1.804", "O 0.000 0.000 2.505", "Ga 0.000 1.898 2.672", "Ga 1.644 -0.949 2.672", "Ga -1.644 -0.949 2.672", "Zn 1.694 2.883 0.027", "Zn -1.650 -2.909 0.027", "Zn -1.694 2.883 0.027", "Zn -3.344 0.026 0.027", "Zn 1.649 -2.909 0.027", "Zn 3.344 0.026 0.027", "In 1.689 -0.975 -3.034", "In -1.689 -0.975 -3.034", "In 0.000 1.951 -3.034", "O 1.642 2.855 -1.931", "O -1.651 -2.849 -1.931", "O -1.642 2.855 -1.931", "O -3.293 -0.006 -1.931", "O 1.651 -2.849 -1.931", "O 3.293 -0.006 -1.931", "O 0.000 -3.838 0.589", "O 3.323 1.919 0.589", "O -3.324 1.919 0.589", "O -1.655 -2.816 2.469", "O 1.611 2.841 2.469", "O -3.266 -0.026 2.469", "O -1.611 2.841 2.469", "O 3.266 -0.026 2.469", "O 1.655 -2.816 2.469"]}, "lattice_strain": {"method": "r²SCAN in VASP 6.6.1 (our patched build): the doped cell's stress, less the undoped cell's and corrected for the plane waves' cutoff and the forces left on its atoms, over the host's stiffness. This is the strain that would free the cell, to first order, averaged over the dopant's orientations. It includes the free carriers' own effect. The bands below are at the undoped lattice, and the gap's further change is the undoped host's under this strain, in r²SCAN.", "known_error": "Against measured lattices, for 17 dopants in Si, Ge, diamond, GaAs, GaSb and two oxides, the median error in the strain over the dopants' density was 0.25 Å³, or 9%, with every sign right, which passed our check. In those oxides, Nb's in SrTiO₃ was 1% too large, and Sn's in In₂O₃ 37% too small. It has no layered host.", "mean_linear_strain_percent": 0.217, "by_axis_percent": {"across c": 0.151, "along c": 0.348}, "linear_strain_over_the_dopants'_density_ang3": 2.83, "gap's_further_change_eV": -0.028}, "bands": {"method": "Each method is a self-consistent run in VASP 6.6.1 (our patched build) on the structure above, with a Gaussian smearing of 0.08 eV and no spin–orbit coupling. Our own script unfolds its orbitals by projecting them on the host's Bloch states. A doped cell's band edge is where most of the weight of the host's edge state has gone, so the dopant's own states may lie in the gap beyond it. Where the dopant splits degenerate states, an edge or valley is the mean of those that fold onto one k-point of the cell. Changes are from the same cell with no dopant, and an edge's own shift is against the mean potential at the cores of the host's atoms beyond the dopant's neighbours. A share on an atom is that of the weight within all the atoms' spheres. Carriers count as free where over half of their orbital (or 35%, if that gives a whole number of them) lies on the host's few states nearest the edge, or nearly all on its nearest dozen, and the edge itself holds some. Two filled orbitals that share one such state evenly count as one. The plane waves reach 430 eV, with the PAW files Ga_d_GW, Ge_d_GW, In_d_GW, O_GW and Zn_GW. The undoped host's Fermi surface for that many carriers comes from fine k-meshes of its primitive cell, in the same method, at 0 K, and gives the rigid bands' values. The unfolded band's shift and slope at one pair of k-points then give the values with the dopant, and those with the same carriers in a uniform background in its place. Those points lie away from the array's Bragg planes, on HSE06's surface for the nearest of 0.5, 1, 2 or 3 carriers in the cell. An ordered array also slows an orbital just by mixing in the host's states that it folds nearby, as a random alloy wouldn't. So the slope is divided by that which the same mixture of up to 14 of the nearest would have in the rigid bands. The Fermi level and the edges keep the array's repulsion between those states, except among nearly level ones, whose mean is taken. The optical mass is ne²/ε₀ωp², with ωp unscreened, so a measured plasma edge lies lower by about √ε∞. It has no enhancement by phonons. None of these functionals has the carriers' dynamical screening, which narrows a real doped crystal's gap, and only the hybrid has part of their exchange. The absorption edge is the lowest vertical transition that the carriers don't block, whether or not it's allowed, with no excitons or band tails. The band that holds no carriers is taken to shift as its edge does. The array folds host states near the conduction edge onto each other, and the dopant's self-consistent potential mixes them. The scattering potential is the root-mean-square matrix element between those that first become nearly level, about 1.09 eV from the edge and 0.60 Å⁻¹ apart, times the cell's volume. Where a second band is nearly level at the same wavevector, the mean includes the element with it too, which may be zero by symmetry. In the Born approximation the rate of scattering between them goes as its square. It isn't a mobility, and says nothing of scattering between other states. It's left out where the dopant mixes them strongly with further levels.", "known_error": "The masses missed our check against measured plasma energies: for 10 pairs of host and dopant, HSE06's median error was 32%, and the meta-GGAs' 19 to 34%. In HSE06, Mo in In₂O₃ got no mass, and counts as a miss. P in Ge was within 1%, Sn in In₂O₃ about 10% too light, C in GaAs 45% too heavy, and Nb in SrTiO₃ 65% too light. Two labs' masses for Al in ZnO themselves differ by a factor of 1.8. The rise of the absorption edge, or of the Fermi level over the valence edge, missed our check: for 10 donors in oxides and GaN, HSE06's was always above the measured one, by a median of 0.24 eV, or 82%, and the meta-GGAs' by 0.23 to 0.29 eV. It had the right order in 39 of the 41 pairs of one lab's samples that differ by over 0.05 eV. The gap's narrowing by carriers missed our check: for Si in β-Ga₂O₃ and Zn in GaAs, HSE06 gave only about 12% of that inferred from measurements, and the meta-GGAs about 5%. In our tests on F in ZnO and Al in Si, a cutoff of 620 eV with finer grids moved the meta-GGAs' change of gap, Fermi level and mass by at most 1%. For Al in 54 atoms of Si, a finer k-mesh moved HSE06's by 3%, 1% and under 1%. The array's shape matters. For 147 dopants in two shapes of cell, scaled to one concentration, r²SCAN's change of gap differed by a median of 0.012 eV (28% of it), and for one in ten by over 0.04 eV, or more than its own size. Between two shapes of cell, for 120 donors and acceptors in r²SCAN, the dopant's effect on the Fermi level differed by a median of 0.006 eV (2% of its depth), and for one in ten by over 0.04 eV (9%). Its effect on the mass differed by under 4% of the mass for nine in ten.", "r²SCAN, a meta-GGA": {"k_mesh": "3×3×3, through Γ", "spin": "It was run without spin.", "outcome": "Each dopant gives 2 free electrons to the host's conduction band, or 1.5×10²¹ cm⁻³.", "undoped_gap_eV": 1.746, "gap_change_eV": -0.038, "conduction_edge": {"shift_eV": -0.105, "weight_kept_percent": 98, "on_the_dopant_percent": 1.2}, "valence_edge": {"shift_eV": -0.067, "weight_kept_percent": 82, "on_the_dopant_percent": 0.0}, "free_electrons": {"with_the_dopant": {"fermi_level_above_the_conduction_edge_eV": 1.423, "fermi_level_above_the_valence_edge_eV": 3.131, "absorption_edge's_rise_eV": 1.404, "optical_mass_in_electron_masses": 0.494, "unscreened_plasma_energy_eV": 2.07}, "undoped_in_a_uniform_background": {"gap_change_eV": 0.0, "fermi_level_above_the_conduction_edge_eV": 1.423, "absorption_edge's_rise_eV": 1.442, "optical_mass_in_electron_masses": 0.495, "unscreened_plasma_energy_eV": 2.07}, "undoped_with_rigid_bands": {"fermi_level_above_the_conduction_edge_eV": 1.415, "absorption_edge's_rise_eV": 1.434, "optical_mass_in_electron_masses": 0.496, "optical_mass_by_axis": {"across c": 0.457, "along c": 0.598}, "unscreened_plasma_energy_eV": 2.06, "states_at_the_fermi_level_per_eV_cm3": 2.2e+21}}, "band_at_the_fermi_surface": {"slope_over_the_undoped_band's": 1.0, "with_only_the_seven_nearest_put_down_to_the_array": 1.0, "with_the_array's_own_slowing": 0.98, "weight_kept_percent": 96, "on_the_dopant_percent": 1.1, "mostly_in_its_shell": "s", "on_the_replaced_atom_when_undoped_percent": 0.5}, "scattering_potential_for_electrons_eV_ang3": 63.0}, "TASK, a meta-GGA made for band gaps": {"k_mesh": "3×3×3, through Γ", "spin": "It was run without spin.", "outcome": "Each dopant gives 2 free electrons to the host's conduction band, or 1.5×10²¹ cm⁻³.", "undoped_gap_eV": 2.672, "gap_change_eV": -0.087, "conduction_edge": {"shift_eV": -0.156, "weight_kept_percent": 98, "on_the_dopant_percent": 1.5}, "valence_edge": {"shift_eV": -0.069, "weight_kept_percent": 83, "on_the_dopant_percent": 0.0}, "free_electrons": {"with_the_dopant": {"fermi_level_above_the_conduction_edge_eV": 1.341, "fermi_level_above_the_valence_edge_eV": 3.927, "absorption_edge's_rise_eV": 1.281, "optical_mass_in_electron_masses": 0.501, "unscreened_plasma_energy_eV": 2.06}, "undoped_in_a_uniform_background": {"gap_change_eV": -0.039, "fermi_level_above_the_conduction_edge_eV": 1.341, "absorption_edge's_rise_eV": 1.328, "optical_mass_in_electron_masses": 0.501, "unscreened_plasma_energy_eV": 2.05}, "undoped_with_rigid_bands": {"fermi_level_above_the_conduction_edge_eV": 1.326, "absorption_edge's_rise_eV": 1.352, "optical_mass_in_electron_masses": 0.505, "optical_mass_by_axis": {"across c": 0.455, "along c": 0.647}, "unscreened_plasma_energy_eV": 2.05, "states_at_the_fermi_level_per_eV_cm3": 2.2e+21}}, "band_at_the_fermi_surface": {"slope_over_the_undoped_band's": 1.01, "with_only_the_seven_nearest_put_down_to_the_array": 1.01, "with_the_array's_own_slowing": 0.97, "weight_kept_percent": 95, "on_the_dopant_percent": 1.4, "mostly_in_its_shell": "s", "on_the_replaced_atom_when_undoped_percent": 0.5}, "scattering_potential_for_electrons_eV_ang3": 82.0}, "LAK, a meta-GGA made for gaps and bonding": {"k_mesh": "3×3×3, through Γ", "spin": "It was run without spin.", "outcome": "Each dopant gives 2 free electrons to the host's conduction band, or 1.5×10²¹ cm⁻³.", "undoped_gap_eV": 1.978, "gap_change_eV": -0.027, "conduction_edge": {"shift_eV": -0.093, "weight_kept_percent": 98, "on_the_dopant_percent": 1.3}, "valence_edge": {"shift_eV": -0.067, "weight_kept_percent": 82, "on_the_dopant_percent": 0.0}, "free_electrons": {"with_the_dopant": {"fermi_level_above_the_conduction_edge_eV": 1.392, "fermi_level_above_the_valence_edge_eV": 3.344, "absorption_edge's_rise_eV": 1.385, "optical_mass_in_electron_masses": 0.493, "unscreened_plasma_energy_eV": 2.07}, "undoped_in_a_uniform_background": {"gap_change_eV": 0.02, "fermi_level_above_the_conduction_edge_eV": 1.39, "absorption_edge's_rise_eV": 1.43, "optical_mass_in_electron_masses": 0.494, "unscreened_plasma_energy_eV": 2.07}, "undoped_with_rigid_bands": {"fermi_level_above_the_conduction_edge_eV": 1.387, "absorption_edge's_rise_eV": 1.406, "optical_mass_in_electron_masses": 0.495, "optical_mass_by_axis": {"across c": 0.456, "along c": 0.596}, "unscreened_plasma_energy_eV": 2.07, "states_at_the_fermi_level_per_eV_cm3": 2.2e+21}}, "band_at_the_fermi_surface": {"slope_over_the_undoped_band's": 1.0, "with_only_the_seven_nearest_put_down_to_the_array": 1.0, "with_the_array's_own_slowing": 0.98, "weight_kept_percent": 96, "on_the_dopant_percent": 1.1, "mostly_in_its_shell": "s", "on_the_replaced_atom_when_undoped_percent": 0.5}, "scattering_potential_for_electrons_eV_ang3": 66.0}, "no_result": {"HSE06": "It wasn't run in this cell."}, "agreement": "The methods agree on the number of free carriers. At the undoped lattice the gap narrows in r²SCAN, TASK and LAK. Against the rigid bands', the optical mass changes by no more than 8% in r²SCAN, TASK and LAK."}, "run_times": ["PBEsol relaxation of a doped cell in VASP, 12 runs (28 to 63 atoms): 53 to 854 s each on 8 vCPUs (AMD EPYC, Intel Xeon).", "r²SCAN relaxation of a doped cell in VASP, 16 runs (28 to 112 atoms): 893 to 10,971 s each on 32 vCPUs (AMD EPYC, Intel Xeon).", "r²SCAN relaxation of a doped cell in VASP, 4 runs (28 atoms): 898 to 2,429 s each on 16 vCPUs (AMD EPYC, Intel Xeon).", "r²SCAN relaxation of a doped cell in VASP (28 atoms): 1,285 s on 8 vCPUs (AMD EPYC).", "r²SCAN bands of the doped cell in VASP (112 atoms): 1,474 s on 32 vCPUs (AMD EPYC).", "r²SCAN bands of the undoped cell in VASP (112 atoms): 1,298 s on 32 vCPUs (AMD EPYC).", "r²SCAN bands of the undoped cell with carriers in a uniform background in VASP (112 atoms): 1,754 s on 32 vCPUs (AMD EPYC).", "TASK bands of the doped cell in VASP (112 atoms): 8,954 s on 32 vCPUs (AMD EPYC).", "TASK bands of the undoped cell in VASP (112 atoms): 2,942 s on 32 vCPUs (AMD EPYC).", "TASK bands of the undoped cell with carriers in a uniform background in VASP (112 atoms): 4,669 s on 32 vCPUs (AMD EPYC).", "LAK bands of the doped cell in VASP (112 atoms): 1,269 s on 32 vCPUs (AMD EPYC).", "LAK bands of the undoped cell in VASP (112 atoms): 1,909 s on 32 vCPUs (AMD EPYC).", "LAK bands of the undoped cell with carriers in a uniform background in VASP (112 atoms): 1,842 s on 32 vCPUs (AMD EPYC).", "r²SCAN stress of the doped cell in VASP (112 atoms): 4,042 s on 32 vCPUs (Intel Xeon).", "r²SCAN stress of the undoped cell in VASP (112 atoms): 1,818 s on 32 vCPUs (AMD EPYC)."]}